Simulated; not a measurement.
{"formula": "ZnS", "space_group": "P6_3mc", "property": "band gap", "method": {"name": "HSE06, without phonons or spin–orbit coupling, but for the values that name the coupling", "program": "dft", "known_error": "In our tests on 150 semiconductors to which it gave 1 to 4 eV, HSE06 missed the measured gap by 0.3 eV on average, and was up to about 1 eV too narrow in ionic ones."}, "values": {"band_gap_eV": 3.38, "gap_type": "direct", "valence_top_at": "Γ", "conduction_bottom_at": "Γ", "least_direct_gap_eV": 3.38, "band_gap_with_spin_orbit_eV": 3.36}, "measured": ["Measured on ZnS (phase not stated): band gap 3.68 eV (bulk, approximate value).", "Measured on ZnS (β, F-43m): band gap 3.6 eV (0 K).", "Measured on ZnS (phase not stated): band gap 3.6 eV (300 K).", "Measured on ZnS (sphalerite, F-43m): band gap 3.67 eV.", "Measured on ZnS (phase not stated): band gap 3.67 eV (direct).", "Measured on ZnS (F-43m): band gap 3.7 eV (295 K, optical transmission)."], "structure": {"cell": {"a": 3.81, "c": 43.577}, "sites": [["Zn", "2a", 0, 0, 0], ["Zn", "2a", 0, 0, 0.2142], ["Zn", "2b", "1/3", "2/3", 0.0714], ["Zn", "2b", "1/3", "2/3", 0.2856], ["Zn", "2b", "1/3", "2/3", 0.4286], ["Zn", "2b", "1/3", "2/3", 0.6428], ["Zn", "2b", "1/3", "2/3", 0.8571], ["S", "2a", 0, 0, 0.0535], ["S", "2a", 0, 0, 0.2677], ["S", "2b", "1/3", "2/3", 0.1249], ["S", "2b", "1/3", "2/3", 0.3391], ["S", "2b", "1/3", "2/3", 0.4821], ["S", "2b", "1/3", "2/3", 0.6963], ["S", "2b", "1/3", "2/3", 0.9107]], "relaxed_in": "r²SCAN", "starting_structure": "a calculated one from the Materials Project"}, "ground_state": {"method": "r²SCAN", "program": "dft", "energy_above_hull_meV_per_atom": 0, "band_gap_eV": 2.71, "magnetic_order": "none"}, "notes_on_the_results": {"notes": ["The gap with spin–orbit coupling is HSE06's, less the 0.02 eV that the coupling takes from the gap in r²SCAN on this structure."]}, "run_times": {"this_property": ["HSE06 single point with band energies (28 atoms, 36 k-points, bands at 1 k-point): 2.5 min on 16 vCPUs (Intel Xeon).", "r²SCAN+SOC single point with band energies (28 atoms, 36 k-points, with a search for the band edges over many further k-points): 90 s on 16 vCPUs (AMD EPYC).", "Together these used 63 vCPU-minutes.", "Of these, the runs added for a study of the band edges with spin–orbit coupling (methods run: r²SCAN+SOC) used 24 vCPU-minutes.", "A calculation may also rest on runs that weren't added for it."]}}